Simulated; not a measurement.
{"formula": "Zn2Sn2Sb3P", "space_group": "C2", "property": "Raman spectrum", "method": {"name": "harmonic modes at Γ, from force constants by displacements in r²SCAN+rVV10, and Born charges and Raman tensors by perturbation theory in r²SCAN, with Placzek's formula for a powder's areas at 532 nm and 300 K, off resonance", "program": "The DFT code, with our own scripts for the modes, their symmetries and their areas", "known_error": "In our tests on 40 insulators, half of 110 measured Raman lines were met within 1.4%, and nine in ten within 7%."}, "notes": ["Strongest means of largest area. Widths aren't calculated, and a narrow line may stand taller.", "Only a few kinds of bond are examined in naming a mode's motion, so it may also stretch others.", "Stability away from Γ wasn't calculated.", "The values leave out spin–orbit coupling.", "The remaining notes are on the crystal's structure and ground state.", "The ground state's two gaps alone don't show whether spin–orbit coupling has inverted the bands.", "With spin–orbit coupling a gap in r²SCAN+rVV10 is usually too narrow, unless the bands are inverted, so it needn't be nearer the real one than the gap without."], "caution": "Some of these results are doubtful; see the notes after them.", "structure": {"cell": {"a": 13.663, "b": 6.126, "c": 6.108, "beta": 116.38}, "sites": [["Zn", "4c", 0.1148, 0, 0.8399], ["Sn", "4c", 0.1212, 0.4611, 0.3856], ["Sb", "2a", 0, 0.7525, 0], ["Sb", "4c", 0.2494, 0.7282, 0.7824], ["P", "2b", 0, 0.2131, 0.5]], "relaxed_in": "r²SCAN+rVV10", "starting_structure": "a calculated one from the Open Quantum Materials Database"}, "values": {"lines_allowed_by_symmetry": 21, "strongest_line_cm-1": null, "strongest_line_percent_of_area": null, "strongest_line_efficiency_1e-9_per_cm_per_sr": null, "total_efficiency_1e-9_per_cm_per_sr": null, "lines": [{"frequency_cm-1": 52, "symmetry": "A", "area_percent_of_strongest": null, "kinetic_energy_and_motion": "Sb 45%, Sn 32%, Zn 21%"}, {"frequency_cm-1": 52, "symmetry": "B", "area_percent_of_strongest": null, "kinetic_energy_and_motion": "Sb 45%, Sn 29%, Zn 23%"}, {"frequency_cm-1": 74, "symmetry": "B", "area_percent_of_strongest": null, "kinetic_energy_and_motion": "Sb 36%, Sn 32%, Zn 28%"}, {"frequency_cm-1": 74, "symmetry": "A", "area_percent_of_strongest": null, "kinetic_energy_and_motion": "Sb 55%, Zn 25%, Sn 21%"}, {"frequency_cm-1": 77, "symmetry": "A", "area_percent_of_strongest": null, "kinetic_energy_and_motion": "Sn 35%, Sb 35%, Zn 26%"}, {"frequency_cm-1": 80, "symmetry": "B", "area_percent_of_strongest": null, "kinetic_energy_and_motion": "Sb 39%, Zn 29%, Sn 26%"}, {"frequency_cm-1": 152, "symmetry": "A", "area_percent_of_strongest": null, "kinetic_energy_and_motion": "Sb 40%, Sn 37%, Zn 20%"}, {"frequency_cm-1": 153, "symmetry": "B", "area_percent_of_strongest": null, "kinetic_energy_and_motion": "Sb 57%, Sn 19%, Zn 19%"}, {"frequency_cm-1": 155, "symmetry": "B", "area_percent_of_strongest": null, "kinetic_energy_and_motion": "Zn 57%, Sn 25%, Sb 17%"}, {"frequency_cm-1": 156, "symmetry": "A", "area_percent_of_strongest": null, "kinetic_energy_and_motion": "Zn 51%, Sb 33%"}, {"frequency_cm-1": 166, "symmetry": "B", "area_percent_of_strongest": null, "kinetic_energy_and_motion": "Sb 64%, Zn 25%"}, {"frequency_cm-1": 179, "symmetry": "A", "area_percent_of_strongest": null, "kinetic_energy_and_motion": "Sn 50%, Zn 29%, Sb 21%"}, {"frequency_cm-1": 182, "symmetry": "B", "area_percent_of_strongest": null, "kinetic_energy_and_motion": "Sb 54%, Sn 44%"}, {"frequency_cm-1": 187, "symmetry": "A", "area_percent_of_strongest": null, "kinetic_energy_and_motion": "Zn 47%, Sb 36%, Sn 16%"}, {"frequency_cm-1": 191, "symmetry": "A", "area_percent_of_strongest": null, "kinetic_energy_and_motion": "Sb 44%, Sn 30%, Zn 26%"}, {"frequency_cm-1": 192, "symmetry": "B", "area_percent_of_strongest": null, "kinetic_energy_and_motion": "Sb 46%, Zn 43%"}, {"frequency_cm-1": 195, "symmetry": "A", "area_percent_of_strongest": null, "kinetic_energy_and_motion": "Sb 42%, Zn 29%, Sn 28%"}, {"frequency_cm-1": 195, "symmetry": "B", "area_percent_of_strongest": null, "kinetic_energy_and_motion": "Sb 45%, Sn 34%, Zn 21%"}, {"frequency_cm-1": 307, "symmetry": "B", "area_percent_of_strongest": null, "kinetic_energy_and_motion": "P 86%"}, {"frequency_cm-1": 310, "symmetry": "A", "area_percent_of_strongest": null, "kinetic_energy_and_motion": "P 83%; stretches Zn–P"}, {"frequency_cm-1": 321, "symmetry": "B", "area_percent_of_strongest": null, "kinetic_energy_and_motion": "P 82%, Zn 17%; stretches Zn–P"}], "optical_modes_by_where_symmetry_allows_them": {"Raman and infrared": "10A + 11B"}, "mean_electronic_permittivity": 15.91}, "ground_state": {"method": "r²SCAN+rVV10", "program": "dft", "energy_above_hull_meV_per_atom": 21, "magnetic_order": "none"}, "notes_on_the_results": {"notes": ["In r²SCAN+rVV10 the least direct gap is only 0.31 eV, under our limit of 0.7 eV, below which a response of third order depends strongly on the gap, and may not be converged. So the lines' areas are unsettled, and nothing that rests on them counts as a value.", "By the unsettled areas, the line of largest area, at 152 cm⁻¹ and of symmetry A, has an efficiency of 26262 × 10⁻⁹ per cm and steradian, and 14% of the area of all the transverse lines. Together, they have 182002 × 10⁻⁹ per cm and steradian.", "The line at 310 cm⁻¹ is 79% as strong as the strongest, so the calculation's error could make them change places.", "In the vibration at 152 cm⁻¹, with the largest move of an atom taken as 0.1 Å, the first-order changes of length include +0.07 Å for Zn–P (2.36 Å long), +0.04 Å for Sn–P (2.56 Å long), −0.05 to +0.08 Å for Zn–Sb (2.62 to 2.66 Å long, and changing most at 2.62) and −0.14 to −0.06 Å for Sn–Sb (2.80 to 2.83 Å long, and changing most at 2.83).", "With a least direct gap of only 0.31 eV in r²SCAN+rVV10, the Raman strengths are rough, and in our test a gap of 1.2 eV gave ZnO the wrong strongest line. They grow fast as a gap narrows, so any error in the gap shows in them, and a laser of 2.33 eV that is near the real gap, or above it, gives other strengths, by resonance.", "Polar modes are given at their transverse frequencies, with only the Raman area that is scattered within about 15 cm⁻¹ of those. Their longitudinal and oblique waves scatter at other frequencies, up to 328 cm⁻¹, and are left out of the lines, the total and the shares.", "The remaining notes are on the crystal's structure and ground state.", "In r²SCAN+rVV10, a gap as narrow as this crystal's is often half the real one, or less."]}, "run_times": {"this_property": ["r²SCAN+rVV10 finite-difference Γ-point phonons with their ground state (8 atoms, 200 k-points): 3.2 min on 16 vCPUs (AMD EPYC).", "r²SCAN DFPT permittivity and Born charges with their ground state (8 atoms, 200 k-points, further k-points of its own for the field's response): 23 min on 4 vCPUs (Intel Xeon Platinum 8375C).", "r²SCAN DFPT Raman tensors and χ⁽²⁾ with their ground state (8 atoms, 4×4×4 k-mesh, 9×9×9 k-mesh for the density and further k-points of its own for the field's response): 41 min on 16 vCPUs (AMD EPYC).", "Together these used 13 vCPU-hours."]}}